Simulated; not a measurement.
{"formula": "Nb14WGe", "space_group": "Cmmm", "property": "orbital make-up of the electronic states", "method": {"name": "r²SCAN, with Löwdin's projections of the states", "program": "our DFT code", "known_error": "In our tests on 61 crystals, our DFT code and VASP agreed within 0.05 eV on a centre and 1 point on a share nine times in ten, but another choice of orbitals often changes a share by 10 to 60% of itself, and typically moves a centre by 0.1 eV, or by 0.3 for an early metal's d and 0.7 for a metal's p."}, "notes": ["Our DFT code projects the states on free atoms' orbitals, made orthogonal by Löwdin's method, and our own script averages over energy, so counts and shares are approximate.", "A shell's centre is the mean energy of the middle 80% of its filled states, over all its element's atoms, and its marks are the means around their 10% and 90% points. Its count includes its share of the bonds, so a formally empty shell has one too.", "Energies are from the Fermi level, and states are counted down to −17 eV. A shell may have gaps between its marks, so its centre is a mean and needn't be a level. Weight in a distant band can pull a mark far out, and the centre too.", "Densities of states are of both spins, and are converged to about 5%, except beside narrow peaks and in dips. Those at the Fermi level are averaged over about 0.1 eV, so beside a steep edge they take in its tail.", "The rest of the states lies in shells that aren't named, such as most elements' outer s, or in no orbital, as between the atoms. Most metals' empty p shells aren't projected on, so their neighbours' counts and shares take in part of that weight.", "These states are calculated without spin–orbit coupling, which would split W 5d."], "structure": {"cell": {"a": 6.621, "b": 9.143, "c": 9.329}, "sites": [["Nb", "2a", 0, 0, 0], ["Nb", "2b", 0.5, 0, 0], ["Nb", "4e", 0.25, 0.25, 0], ["Nb", "4f", 0.25, 0.25, 0.5], ["Nb", "8n", 0, 0.2464, 0.2549], ["Nb", "8o", 0.2579, 0, 0.2558], ["W", "2c", 0.5, 0, 0.5], ["Ge", "2d", 0, 0, 0.5]], "relaxed_in": "r²SCAN", "starting_structure": "a calculated one from the Alexandria database"}, "values": {"filled_shells": {"Nb 4d": {"electrons_per_atom": 4.2, "centre_eV": -1.75, "lower_mark_eV": -3.5, "upper_mark_eV": -0.4}, "W 5d": {"electrons_per_atom": 4.9, "centre_eV": -2.04, "lower_mark_eV": -3.7, "upper_mark_eV": -0.6}, "Ge 4s": {"electrons_per_atom": 1.3, "centre_eV": -9.42, "lower_mark_eV": -9.8, "upper_mark_eV": -6.0}, "Ge 4p": {"electrons_per_atom": 2.9, "centre_eV": -3.46, "lower_mark_eV": -5.0, "upper_mark_eV": -1.1}}, "states_at_the_fermi_level_per_eV_per_atom": 1.01, "mean_states_per_eV_per_atom_in_ranges_from_the_fermi_level": {"−1.5 to 0 eV": 1.34, "−0.3 to 0 eV": 1.25, "0 to 0.3 eV": 0.84, "0 to 1.5 eV": 0.62}, "shares_at_the_fermi_level_percent": {"Nb 4d": 81, "W 5d": 3, "Ge 4p": 1, "the rest": 14}, "states_at_the_fermi_level_per_eV_per_atom_of_its_element": {"Nb 4d": 0.94, "W 5d": 0.49, "Ge 4s": 0.065, "Ge 4p": 0.2}}, "ground_state": {"method": "r²SCAN", "program": "our DFT code", "energy_above_hull_meV_per_atom": 40, "magnetic_order": "none"}, "notes_on_the_results": {"notes": ["Within 1.5 eV of the Fermi level the density of states, per eV and atom and averaged over about 0.1 eV, is highest (1.45) at −1.45 eV. Within 1.5 eV of the Fermi level it is lowest (0.50) at +0.85 eV."]}, "run_times": {"this_property": ["Our DFT code, r²SCAN single point with density of states (16 atoms, 196 k-points, 1,008-point k-mesh for the density of states): 53 s on 16 vCPUs (Intel Xeon)."]}}